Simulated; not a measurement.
{"formula": "RbGaCr2O8", "space_group": "C2/m", "property": "point defect", "of": {"defect": "Mg on Ga's site"}, "method": {"name": "r²SCAN supercell at one k-point, searched from several starting structures in PBEsol, relaxed in VASP, given its energies by single points in our DFT code, corrected for its size, and set against HSE06's band edges", "program": "VASP 6.6.1 for the supercells' structures, with our DFT code for their energies, our DFT code for the band edges and the permittivity, and pydefect 0.10.1 for the correction", "known_error": "Twenty-four acceptors' levels were 0.26 eV from measured ones on average, and mostly too deep, and localised holes were up to 0.8 eV too deep; formation energies were 0.5 eV off for Schottky and Frenkel pairs, nearly all in halides, and a like calculation of neutral oxygen vacancies was 0.8 eV off. All those tests but the oxygen vacancies' had VASP's energies for the supercells, and not our DFT code's. The cells weren't relaxed again in our DFT code, which would usually change the energies only slightly. A capture's relaxation and emission peak are more sensitive to that."}, "notes": ["Charges from +1 to −1 were calculated, in a supercell of 48 atoms whose images lie 9.7 Å apart. There, at one mean-value k-point, away from Γ, VASP relaxed ten defect structures with PBEsol, and then, with r²SCAN, the best at each charge that the defect held. A relaxation stops, often at its first step in the second functional, once it is predicted to gain under 4 meV more in the first or 8 meV in the second, and that gain is counted. One that runs out of steps may have up to 50 meV left. The size correction (after Kumagai and Oba) uses a static permittivity of 5.4 to 9.1 by axis.", "This Mg has no valence electron left to give once the defect's charge is −1, so at +1 the further holes are on the host's atoms. Only the nearest neighbours are listed, so longer bonds may be left out. In such a compound of Cr, HSE06's gap may be too wide as well as too narrow, and the levels' depths err with it. The edges' error also passes into the formation energies of charged states, and of those with a shallow or localised carrier.", "The remaining notes are on the crystal's structure and ground state.", "In a chromate or an alkali metal's vanadate, the gap in r²SCAN can be too wide, as four were by 15 to 23% in our tests."], "caution": "Some of these results are doubtful; see the notes after them.", "structure": {"cell": {"a": 8.59, "b": 5.442, "c": 8.035, "beta": 95.94}, "sites": [["Rb", "2a", 0, 0, 0], ["Ga", "2c", 0, 0, 0.5], ["Cr", "4i", 0.3771, 0, 0.695], ["O", "4i", 0.2278, 0, 0.5518], ["O", "4i", 0.3231, 0, 0.8794], ["O", "8j", 0.0159, 0.2491, 0.327]], "relaxed_in": "r²SCAN", "starting_structure": "a calculated one from the Materials Cloud three-dimensional crystals database, as copied in the data set Massive Atomic Diversity"}, "values": {"host_band_gap_eV": 3.76, "stable_charges": null, "transition_levels": [{"charges": "+1/0", "above_valence_band_eV": null, "below_conduction_band_eV": null}, {"charges": "0/-1", "above_valence_band_eV": 1.08, "below_conduction_band_eV": 2.68, "kind": "hole localised at the defect"}], "formation_energy_with_fermi_level_at_valence_band_top_eV": {"+1": null, "0": 1.51, "-1": 2.59}, "formation_energy_with_fermi_level_in_mid_gap_eV": 0.71, "growth_for_these_energies": {"chemical_potentials_from_elements_at_0_K_eV": {"Mg": -5.86, "Ga": -4.36}, "in_equilibrium_with": ["solid Ga₂O₃ from the Materials Project", "solid Rb₂Cr₂O₇ from the Materials Project", "solid RbCr₃O₈ from the Materials Project", "solid MgCrO₄ from the Materials Project"]}, "unpaired_electrons": {"+1": null, "0": 1, "-1": 0}, "capture_of_a_carrier": {"charge_before": 0, "captures": "electron", "zero_phonon_line_eV": 2.68, "relaxation_energy_eV": 0.66, "mean_phonon_energy_meV": 65, "huang_rhys_factor": 10.2, "classical_barrier_to_nonradiative_capture_eV": 1.55, "emission_peak_if_radiative_eV": 2.02, "emission_width_at_300_K_eV": 0.53}}, "ground_state": {"method": "r²SCAN", "program": "our DFT code", "energy_above_hull_meV_per_atom": 0, "magnetic_order": "none"}, "notes_on_the_results": {"notes": ["Aligned by the mean electrostatic potential, HSE06's valence-band top lies 0.67 eV below r²SCAN's, and its conduction-band bottom 0.44 eV above r²SCAN's, whose gap is 2.65 eV with the supercell's settings. Unless it is said below, a deep level stays put while those edges move, so its depth changes by that edge's shift.", "The formation energies and levels are from single points in our DFT code with r²SCAN, at the same k-point, on the structures that VASP relaxed: the perfect cell's and the defect's at charges of +1 and −1, and also as the trapped hole distorts it. The elements' energies are our DFT code's too, as the chemical potentials are. The structures, the spins, the orbitals that decide which states count and the relaxation that follows a capture are VASP's. So are r²SCAN's own gap and band edges above, and the energy by which the perfect crystal traps a carrier, which therefore compares only roughly with the energies here.", "The level (+1/0) isn't settled, since if the localised hole comes out too deep, it comes out too near the valence band. At the level (0/−1) the hole is localised on and around one O (one with 1 Cr, 1 Mg and 1 Rb neighbours). Its energy is taken from the orbital that it empties, in the distorted cell with that orbital filled, since r²SCAN would spread it out, and moves with the valence-band top from r²SCAN to HSE06.", "At a charge of −1, it has 6 O at 2.04 Å, where Ga had 6 O at 1.96 Å. At a charge of +1, it has 5 O at 1.95 to 2.13 Å, where Ga had 6 O at 1.96 Å (of which 1 O is now 2.39 Å away), and lies 0.4 Å off the site, and one O atom has moved 1.2 Å off its site, and two O have formed a bond of 1.43 Å. At a charge of 0 the defect has the localised hole. 41% of its orbital is on one O, with 48% in all on two more O nearby. The first O's bond to Cr, of 1.64 Å, lengthens by 0.03 Å, its bond to Mg, of 2.04 Å, lengthens by 0.11 Å, and its bond to Rb, of 2.90 Å, lengthens by 0.11 Å.", "By these energies the crystal can't form from O₂ at 1000 K and 1 bar (−1.10 eV for O), so the growth that needs the least of that gas is taken, whether or not it is the best.", "At a charge of 0 the defect can capture an electron from the conduction-band bottom, which frees 2.68 eV. The atoms then move, by 2.7 amu^½ Å in mass-weighted distance, and give 0.66 eV to phonons, so the emission peaks at 2.02 eV. Of that relaxation, 0.30 eV is the correction for the cell's size, mostly for the ions' polarisation beyond it. The motion and its forces are only those within the cell. By the forces that set off that motion, the phonons' mean energy is 65 meV, and so the Huang–Rhys factor is 10. That makes the band 0.49 eV wide at half its height in the cold, and 0.53 eV at 300 K. The two states' parabolas cross 1.5 eV up, which is the classical barrier to capture without light. Any error in HSE06's gap passes into these energies. Stiff modes rule the phonons' mean energy, so the Huang–Rhys factor is a lower bound. The electron is taken from its band's edge, though by this method it first traps itself in this crystal, by 0.55 eV, which would lower the zero-phonon line by as much. In our tests in GaN, this method's emission peaks were 0.15 to 0.9 eV too low.", "By this method a hole also traps itself in the perfect crystal, by 0.38 eV, so no more than the rest of its depth binds it to the defect.", "With the Fermi level less than 1.17 eV below the conduction-band bottom its energy is below zero, so it would form until it had pushed the Fermi level back.", "With two or more holes, this defect may have a lower structure than the search found, since two O atoms can then bond, and not every pair was tried. So the values that this is likeliest to change aren't given, and the others are for the structures that were found."]}, "run_times": {"this_property": ["Our DFT code, r²SCAN single point (12 atoms, 48 k-points): 9 s on 4 vCPUs (Intel Xeon).", "Our DFT code, HSE06 single point with band energies (12 atoms, 63 k-points, bands at 5 k-points): 86 s on 16 vCPUs (AMD EPYC).", "Our DFT code, r²SCAN single point with band energies (12 atoms, 108 k-points, bands at 4 k-points): 12 s on 4 vCPUs (Intel Xeon).", "Our DFT code, r²SCAN DFPT Γ-point phonons, permittivity and Born charges with their ground state (12 atoms, 96 k-points, further k-points of its own for the field's response): 29 s on 16 vCPUs (AMD EPYC).", "pydefect, finite-size charge corrections, 17 runs: 2 to 3 s each on 4 vCPUs (AMD EPYC), summing to 36 s.", "Our DFT code, r²SCAN single point, 4 runs (48 atoms, 1 k-point): from 11 s to 40 s (charged cell) on 4 vCPUs (Intel Xeon), summing to 1.9 min.", "Our DFT code, r²SCAN single point with band energies (12 atoms, 108 k-points, bands at 14 k-points): 40 s on 4 vCPUs (Intel Xeon).", "Its runs, timed or not, include those on the perfect crystal, and any on an element, but not those behind its hull of competing phases."]}}